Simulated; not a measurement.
{"formula": "BaNd2Sc2O7", "space_group": "P4_2/mnm", "property": "phonon spectrum", "method": {"name": "harmonic phonons by finite displacements in r²SCAN", "program": "Our DFT code for the forces and phonopy 4.13 for the interpolation, with our own scripts for the force constants and sums", "known_error": "In our tests of r²SCAN on insulators without moments, the highest optical frequency at Γ, without any longitudinal shift, was typically 1.3% from the measured one (91 crystals) and the entropy at 298 K 1.2% (62), with nine in ten within about 6 and 4%, but one soft polar mode was 30% too low."}, "notes": ["The force constants are from frozen waves at 6 distinct wavevectors, on a superlattice that is at least 11 Å across.", "The LO–TO splitting is from Born charges and ε∞ found by perturbation theory in our DFT code with r²SCAN.", "The sums over the modes are given whether or not the crystal survives to each temperature, and leave out anharmonicity and thermal expansion.", "The sums also lack the part of the 4f electrons that are held in the core.", "An instability between the calculated wavevectors could be missed, as could a weak one to a uniform strain.", "The Debye temperature is that of a Debye spectrum with the same mean frequency, and can lie far from the usual one, which rests on the sound waves.", "The dispersion's lines are in the reciprocal axes of the conventional cell, and run from Γ up to the wave that doubles the primitive cell. A point with * is interpolated, which is least sure for the lowest branches, and can make a real mode imaginary. At ζ = 0 the longitudinal modes have their shift for that direction. Only the lowest and the highest modes are listed, and … stands for the rest.", "Our tests of these vibrations against measurement had no crystal with a partly filled 4f shell in the core.", "The remaining notes are on the crystal's structure and ground state.", "Nd is calculated as trivalent, with its 4f electrons held in the core, so their moment and levels are left out. Its PAW file is pslibrary's, regenerated with an added f projector that was set by agreement with VASP.", "The gap in r²SCAN is usually too narrow, but the 4f levels that are left out, above all Pr's and Tb's, can really lie inside a wide gap, and make the real one narrower still."], "structure": {"cell": {"a": 5.803, "c": 20.348}, "sites": [["Ba", "4f", 0.2401, 0.2401, 0], ["Nd", "8j", 0.2256, 0.2256, 0.184], ["Sc", "8j", 0.2428, 0.2428, 0.3986], ["O", "4e", 0, 0, 0.0941], ["O", "4e", 0, 0, 0.3715], ["O", "4g", 0.2842, 0.7158, 0], ["O", "8h", 0, 0.5, 0.1131], ["O", "8j", 0.3123, 0.3123, 0.2908]], "relaxed_in": "r²SCAN", "starting_structure": "a calculated one from the Materials Project"}, "values": {"has_imaginary_modes": false, "highest_frequency_cm-1": 711, "optical_frequencies_at_gamma_cm-1": [54, 54, 55, 55, 84, 84, 86, 86, 89, 89, 90, 98, 98, 100, 100, 101, 102, 107, 124, 125, 125, 128, 128, 129, 134, 140, 140, 144, 145, 145, 149, 150, 165, 170, 170, 173, 173, 174, 174, 184, 184, 185, 189, 190, 190, 193, 194, 194, 200, 200, 212, 212, 227, 227, 235, 244, 248, 252, 252, 252, 255, 258, 258, 259, 259, 262, 264, 264, 269, 281, 282, 284, 285, 298, 298, 302, 303, 303, 305, 309, 309, 313, 313, 315, 324, 324, 324, 324, 328, 328, 330, 352, 354, 356, 360, 370, 374, 383, 388, 399, 403, 403, 407, 412, 412, 413, 413, 415, 417, 422, 464, 471, 471, 482, 482, 483, 483, 484, 484, 499, 504, 508, 508, 508, 508, 519, 519, 520, 520, 520, 544, 544, 545, 545, 632, 635, 650, 704, 704, 711, 711], "frequencies_at_zone_boundary_cm-1": {"Z": [29, 29, 30, 30, 50, 50, 72, 72, 76, 76, 88, 88, 90, 90, 98, 98, 101, 101, 103, 103, 124, 124, 126, 126, 128, 128, 131, 131, 139, 139, 146, 146, 149, 149, 155, 155, 170, 170, 170, 170, 173, 173, 183, 183, 190, 190, 192, 192, 195, 195, 200, 200, 210, 210, 214, 214, 227, 227, 248, 248, 253, 253, 256, 256, 258, 258, 260, 260, 265, 265, 269, 269, 274, 274, 291, 291, 298, 298, 304, 304, 308, 308, 310, 310, 317, 317, 320, 320, 326, 326, 327, 327, 339, 339, 355, 355, 368, 368, 376, 376, 394, 394, 407, 407, 410, 410, 410, 410, 411, 411, 421, 421, 463, 463, 473, 473, 477, 477, 484, 484, 487, 487, 502, 502, 505, 505, 509, 509, 519, 519, 519, 519, 544, 544, 545, 545, 631, 631, 650, 650, 704, 704, 711, 711], "X": [69, 69, 74, 74, 80, 80, 81, 81, 84, 84, 89, 89, 95, 95, 95, 95, 102, 102, 104, 104, 109, 109, 114, 114, 118, 118, 122, 122, 131, 131, 140, 140, 153, 153, 158, 158, 183, 183, 185, 185, 193, 193, 195, 195, 200, 200, 212, 212, 217, 217, 220, 220, 221, 221, 233, 233, 234, 234, 238, 238, 243, 243, 258, 258, 258, 258, 266, 266, 280, 280, 283, 283, 288, 288, 289, 289, 309, 309, 314, 314, 317, 317, 317, 317, 320, 320, 324, 324, 337, 337, 338, 338, 349, 349, 350, 350, 361, 361, 363, 363, 367, 367, 373, 373, 376, 376, 392, 392, 423, 423, 430, 430, 438, 438, 452, 452, 467, 467, 492, 492, 499, 499, 509, 509, 514, 514, 514, 514, 525, 525, 526, 526, 535, 535, 536, 536, 675, 675, 683, 683, 691, 691, 693, 693], "R": [69, 69, 74, 74, 79, 79, 80, 80, 88, 88, 89, 89, 91, 91, 95, 95, 104, 104, 105, 105, 110, 110, 111, 111, 119, 119, 122, 122, 133, 133, 138, 138, 153, 153, 158, 158, 181, 181, 189, 189, 193, 193, 195, 195, 199, 199, 211, 211, 218, 218, 219, 219, 221, 221, 232, 232, 234, 234, 241, 241, 246, 246, 251, 251, 258, 258, 269, 269, 277, 277, 288, 288, 289, 289, 290, 290, 308, 308, 313, 313, 313, 313, 319, 319, 324, 324, 325, 325, 331, 331, 342, 342, 347, 347, 350, 350, 360, 360, 361, 361, 372, 372, 373, 373, 376, 376, 388, 388, 426, 426, 430, 430, 438, 438, 449, 449, 468, 468, 491, 491, 500, 500, 510, 510, 513, 513, 514, 514, 525, 525, 525, 525, 535, 535, 536, 536, 675, 675, 683, 683, 691, 691, 693, 693], "M": [73, 73, 81, 81, 83, 83, 89, 89, 90, 90, 93, 93, 95, 95, 95, 95, 96, 96, 110, 110, 110, 110, 113, 113, 114, 114, 121, 121, 131, 131, 138, 138, 139, 139, 158, 158, 172, 172, 188, 188, 196, 196, 201, 201, 202, 202, 206, 206, 208, 208, 224, 224, 229, 229, 240, 240, 246, 246, 250, 250, 255, 255, 274, 274, 280, 280, 284, 284, 289, 289, 292, 292, 295, 295, 296, 296, 297, 297, 298, 298, 301, 301, 312, 312, 317, 317, 319, 319, 320, 320, 322, 322, 324, 324, 334, 334, 352, 352, 359, 359, 370, 370, 386, 386, 402, 402, 416, 416, 421, 421, 422, 422, 447, 447, 464, 464, 468, 468, 488, 488, 498, 498, 499, 499, 530, 530, 534, 534, 534, 534, 539, 539, 539, 539, 544, 544, 634, 634, 656, 656, 674, 674, 687, 687], "A": [73, 73, 82, 82, 82, 82, 90, 90, 91, 91, 92, 92, 93, 93, 95, 95, 96, 96, 110, 110, 110, 110, 113, 113, 116, 116, 121, 121, 129, 129, 140, 140, 140, 140, 155, 155, 172, 172, 190, 190, 196, 196, 200, 200, 205, 205, 206, 206, 209, 209, 224, 224, 225, 225, 242, 242, 245, 245, 251, 251, 255, 255, 278, 278, 281, 281, 285, 285, 286, 286, 291, 291, 292, 292, 296, 296, 297, 297, 297, 297, 301, 301, 310, 310, 317, 317, 320, 320, 322, 322, 324, 324, 324, 324, 338, 338, 347, 347, 354, 354, 373, 373, 389, 389, 399, 399, 415, 415, 417, 417, 428, 428, 444, 444, 464, 464, 471, 471, 484, 484, 499, 499, 499, 499, 530, 530, 534, 534, 534, 534, 539, 539, 539, 539, 544, 544, 634, 634, 656, 656, 674, 674, 687, 687]}, "dispersion_cm-1": {"(ζ, 0, 0)": {"ζ = 0": [0, 0, 0, 54, 54, 55, 55, 84, 86, 86, 87, 89, 89, 91, 98, 98, 100, 100, 101, 102, 107, 124, "…", 649, 657, 704, 706, 711, 711], "ζ = 1/4*": [48, 50, 55, 65, 70, 73, 75, 80, 86, 88, 89, 90, 90, 91, 99, "…", 663, 699, 702, 707, 708], "ζ = 1/2": [69, 69, 74, 74, 80, 80, 81, 81, 84, 84, 89, 89, 95, 95, 95, 95, 102, 102, 104, 104, 109, 109, 114, 114, 118, 118, 122, 122, 131, 131, "…", 536, 536, 675, 675, 683, 683, 691, 691, 693, 693]}, "(ζ, ζ, 0)": {"ζ = 0": [0, 0, 0, 54, 54, 55, 55, 84, 86, 86, 87, 89, 89, 91, 98, 98, 100, 100, 101, 102, 107, 124, "…", 649, 657, 704, 706, 711, 711], "ζ = 1/4*": [62, 65, 68, 71, 76, 78, 81, 83, 84, 85, 92, 92, 92, 94, 97, "…", 679, 682, 694, 696, 705], "ζ = 1/2": [73, 73, 81, 81, 83, 83, 89, 89, 90, 90, 93, 93, 95, 95, 95, 95, 96, 96, 110, 110, 110, 110, 113, 113, 113, 113, 121, 121, 131, 131, "…", 544, 544, 634, 634, 656, 656, 674, 674, 687, 687]}, "(0, 0, ζ)": {"ζ = 0": [0, 0, 0, 54, 54, 55, 55, 84, 84, 86, 86, 89, 89, 91, 98, 98, 100, 100, 101, 102, 107, 124, 125, "…", 632, 649, 650, 704, 704, 711, 711], "ζ = 1/4*": [15, 15, 26, 43, 43, 65, 65, 73, 80, 80, 88, 88, 89, 90, 98, 98, 101, 101, 102, 104, 116, 124, "…", 631, 650, 650, 704, 704, 711, 711], "ζ = 1/2": [29, 29, 30, 30, 50, 50, 72, 72, 76, 76, 88, 88, 90, 90, 98, 98, 101, 101, 103, 103, 124, 124, 126, 126, 128, 128, 131, 131, 139, 139, "…", 545, 545, 631, 631, 650, 650, 704, 704, 711, 711]}}, "density_of_states": {"bin_width_cm-1": 40, "percent_of_modes": [0, 4, 14, 8, 6, 9, 9, 10, 9, 6, 4, 3, 6, 6, 0, 0, 3, 3]}, "mean_frequency_cm-1": 301, "mean_frequency_by_element_cm-1": {"Ba": 101, "Nd": 141, "Sc": 306, "O": 374}, "debye_temperature_of_the_mean_frequency_K": 578, "widest_gap_cm-1": 83, "branch_groups": [{"branches": 136, "range_cm-1": [0, 547], "kinetic_energy_percent": {"O": 56, "Nd": 18, "Sc": 17}}, {"branches": 8, "range_cm-1": [630, 711], "kinetic_energy_percent": {"O": 93}}], "zero_point_energy_meV_per_atom": 56.0, "vibrational_free_energy_meV_per_atom": {"50 K": 56, "100 K": 54, "200 K": 43, "298 K": 24, "600 K": -73, "1000 K": -259}, "vibrational_entropy_J_per_K_mol_atoms": {"50 K": 1.6, "100 K": 5.9, "200 K": 15.0, "298 K": 22.5, "600 K": 38.1, "1000 K": 50.4}, "isochoric_heat_capacity_J_per_K_mol_atoms": {"50 K": 3.6, "100 K": 9.3, "200 K": 17.0, "298 K": 20.5, "600 K": 23.6, "1000 K": 24.4}, "isochoric_specific_heat_at_298_K_J_per_g_K": 0.391, "mean_on_site_force_constant_N_per_m": {"Ba": 101, "Nd": 214, "Sc": 282, "O": 153}, "rms_displacement_along_one_axis_at_298_K_Å": {"Ba": 0.083, "Nd": 0.065, "Sc": 0.062, "O": 0.085}, "rms_displacement_along_one_axis_at_0_K_Å": {"Ba": 0.037, "Nd": 0.031, "Sc": 0.039, "O": 0.059}, "rms_displacement_by_axis_at_298_K_Å": {"Ba": {"c": 0.078, "perpendicular to c": 0.085}, "Nd": {"c": 0.06, "perpendicular to c": 0.068}, "Sc": {"c": 0.07, "perpendicular to c": 0.058}, "O": {"c": 0.086, "perpendicular to c": 0.084}}}, "ground_state": {"method": "r²SCAN", "program": "our DFT code", "energy_above_hull_meV_per_atom": 0, "magnetic_order_without_4f_moments": "none"}, "notes_on_the_results": {"notes": ["The optical frequencies at Γ are without the shift of the longitudinal modes, which takes none above the highest.", "The zone's boundary is listed only where a wave doubles the cell. The softest mode there has 47% of its kinetic energy on Nd, 23% on Ba, 17% on O and 14% on Sc, and moves the atoms mostly perpendicular to c."]}, "run_times": {"this_property": ["Our DFT code, r²SCAN single point (48 atoms, 32 k-points): 79 s on 4 vCPUs (AMD EPYC).", "Our DFT code, r²SCAN single point, 95 runs: from 25 s (48 atoms, 32 k-points) to 2.4 min (96 atoms, 16 k-points) on 16 vCPUs, summing to 2.2 h.", "Our DFT code, r²SCAN DFPT permittivity and Born charges with their ground state (48 atoms, 16 k-points, 16-point k-mesh for the field's response in a reduced basis): 7.9 min on 16 vCPUs (AMD EPYC).", "phonopy, phonon spectrum and thermal properties from given force constants (48 atoms): 9 s on 4 vCPUs (AMD EPYC).", "phonopy, phonon density of states from given force constants (48 atoms): 4 s on 4 vCPUs (AMD EPYC).", "phonopy, phonon dispersion from given force constants (48 atoms): 2 s on 4 vCPUs (AMD EPYC).", "Together these used 37 vCPU-hours."]}}